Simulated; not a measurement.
{"formula": "C2H4AgN5O5", "space_group": "Cc", "property": "effective masses", "method": {"name": "r²SCAN+rVV10 without spin–orbit coupling or phonons, as the bare bands' conductivity masses, averaged over each edge's carriers at 300 K", "program": "The DFT code and BoltzTraP2 26.3.1"}, "notes": ["A carrier's mass is the harmonic mean over directions.", "The distance to the next band is the least at one k-point, among the states within 0.1 eV of the edge.", "A density-of-states mass gives the effective density of states at 300 K, and can lie under the conductivity mass where a band isn't parabolic.", "Values are capped at 50 mₑ. A heavier mass is only rough, and the interpolation's noise can make it far too light.", "Coordinates of k are in the reciprocal axes of the conventional cell.", "The remaining notes are on the crystal's structure and ground state.", "r²SCAN+rVV10 puts Cu's and Ag's filled d levels too high, so such a compound's gap is typically 0.6 to 1.1 eV too narrow, and can close."], "caution": "Some of these results are doubtful; see the notes after them.", "structure": {"cell": {"a": 9.92, "b": 12.401, "c": 5.358, "beta": 91.79}, "sites": [["Ag", "4a", -0.0053, 0.0867, -0.0057], ["C", "4a", 0.0799, 0.3245, 0.7015], ["C", "4a", 0.187, 0.3999, 0.3729], ["O", "4a", 0.0647, 0.2827, 0.9048], ["O", "4a", 0.101, 0.106, 0.506], ["O", "4a", 0.2229, 0.0389, 0.0064], ["O", "4a", 0.2763, 0.425, 0.2306], ["O", "4a", 0.3197, 0.1181, 0.5049], ["N", "4a", 0.051, 0.4166, 0.3408], ["N", "4a", 0.203, 0.3495, 0.6004], ["N", "4a", 0.215, 0.0631, 0.5066], ["N", "4a", 0.3277, 0.3315, 0.7167], ["N", "4a", 0.4849, 0.1423, 0.0272], ["H", "4a", 0.0094, 0.4049, 0.1661], ["H", "4a", 0.3234, 0.3582, 0.8969], ["H", "4a", 0.3456, 0.2505, 0.7129], ["H", "4a", 0.3961, 0.1085, 0.0815]], "relaxed_in": "r²SCAN+rVV10", "starting_structure": "a measured one from the Crystallography Open Database"}, "values": {"electron_mass_mₑ": 15, "electron_masses_by_direction_mₑ": {"along c": 6.5, "along a": 36, "along b": "over 50"}, "electron_density_of_states_mass_mₑ": 17, "effective_density_of_conduction_states_at_300_K_per_cm3": 1.7e+21, "conduction_bottom_at": "near k = (0.44, 0.01, 0.32)", "distance_to_the_next_conduction_band_eV": 0.0, "hole_mass_mₑ": 30, "hole_masses_by_direction_mₑ": {"along [101]": 23, "at 27° from c": 26, "along b": 49}, "hole_density_of_states_mass_mₑ": 19, "effective_density_of_valence_states_at_300_K_per_cm3": 2.1e+21, "valence_top_at": "near k = (0, 0.44, 0)", "distance_to_the_next_valence_band_eV": 0.0}, "ground_state": {"method": "r²SCAN+rVV10", "program": "dft", "energy_above_hull_meV_per_atom": 408, "magnetic_order": "none"}, "notes_on_the_results": {"notes": ["Electrons, whose edge lies at a point near k = (0.44, 0.01, 0.32): 6.49 mₑ along c, 35.7 along a and 53 along b, with a harmonic mean of 14.9. Their density-of-states mass, with all bands and valleys, is 16.7 mₑ. At the edge's own wavevector, the next band lies 0.18 eV higher. Among the states within 0.1 eV of the edge, that vertical distance falls to zero.", "The remaining notes are on the crystal's structure and ground state.", "Its volume ends 6% smaller than in the measured structure from which it began. The calculation leaves out thermal and zero-point expansion."], "on_the_method": {"known_error": "We have no test on bands as narrow as its electrons' and holes', whose masses depend strongly on the functional, and whose real carriers often hop as small polarons."}}, "run_times": {"this_property": ["r²SCAN+rVV10 single point with band energies, 6 runs (34 atoms, 30 k-points): from 8 s (bands at 2 k-points) to 48 s (bands at 320 k-points) on 16 vCPUs (AMD EPYC), summing to 3.1 min.", "BoltzTraP2, band interpolation and Boltzmann transport (34 atoms, 6 bands, 313 irreducible k-points): 6 s on 4 vCPUs (Intel Xeon).", "Together these used 50 vCPU-minutes."]}}